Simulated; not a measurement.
{"formula": "PdAm(IO3)4", "space_group": "P1", "property": "magnetic ground state among collinear orders", "method": {"name": "r²SCAN", "program": "dft", "known_error": "On compounds of Ce, Yb and the actinides in our tests, it told rightly whether a magnet has a net moment or is an antiferromagnet in 29 of 41, and gave moments to 30 of 43 that have no magnetic order."}, "notes": ["The moments are spins alone, and a site's is that within a sphere whose radius is about 0.4 of its atom's shortest bond.", "The values with spin–orbit coupling rest on a further run, with no atom moved and the spins started along c. All the others leave it out.", "Nearly all the compounds of Am from which the hull is built are copies of like elements' compounds, so a missing competing phase is likelier than usual.", "A partly filled 5f shell has several states in r²SCAN, and a calculation can end in one that is up to 0.1 eV per atom above the lowest, with another gap and another ranking of the magnetic orders. In our tests against measurement, r²SCAN bound trivalent americium too weakly, by about 0.8 eV for each Am atom, and tetravalent by 0.4. So it can make americium divalent where it really isn't.", "The moments on americium are the spins alone, without the orbital moment. In trivalent americium, the usual kind, the orbital moment cancels the spin, so americium may really have no moment.", "r²SCAN puts the filled 5f levels of americium too high and the empty ones too low, so the real gap may be much wider than r²SCAN's, as it was by 1.5 to 2 eV in our tests of three dioxides."], "caution": "Some of these results are doubtful; see the notes after them.", "structure": {"cell": {"a": 5.658, "b": 7.367, "c": 8.211, "alpha": 108.93, "beta": 94.27, "gamma": 112.56}, "sites": [["Pd", "1a", -0.0177, -0.0017, 0.0061], ["Am", "1a", 0.8065, 1.0025, 0.5278], ["I", "1a", 0.0711, 0.6201, 0.7202], ["I", "1a", 0.101, 0.713, 0.2507], ["I", "1a", 0.3936, 0.3564, 0.369], ["I", "1a", 0.4852, 0.2943, 0.8495], ["O", "1a", 0.0845, 0.2801, 0.2226], ["O", "1a", 0.1267, 0.1411, 0.8158], ["O", "1a", 0.1328, 0.5702, 0.9179], ["O", "1a", 0.2505, 0.2813, 0.5439], ["O", "1a", 0.4223, 0.9405, 0.3223], ["O", "1a", 0.4568, 0.636, 0.4557], ["O", "1a", 0.56, 0.0681, 0.757], ["O", "1a", 0.589, 0.3613, 0.0833], ["O", "1a", 0.8125, 0.3564, 0.5797], ["O", "1a", 0.8293, 0.7241, 0.777], ["O", "1a", 0.9091, 0.8506, 0.2029], ["O", "1a", 1.0029, 0.7419, 0.4624]], "relaxed_in": "r²SCAN", "starting_structure": "a guess, made by putting other elements into another crystal's structure, with its cell estimated from like compounds, by learned potentials and a fit to DFT's volumes"}, "values": {"magnetic_order": "ferromagnetic", "kind_of_order_is_decided_in_this_method": true, "net_moment_μB_per_formula_unit": 7.0, "magnetisation_T": 0.28, "site_moments_μB": {"Pd": 0.53, "Am": 5.69}, "with_spin_orbit": {"sizes_of_spin_moments_μB": {"Pd": 0.56, "Am": 5.48}, "net_spin_moment_μB_per_formula_unit": 6.83}, "without_it_on_the_same_k_points": {"sizes_of_spin_moments_μB": {"Pd": 0.53, "Am": 5.69}, "net_spin_moment_μB_per_formula_unit": 7.0}, "list_of_orders": [{"order": "parallel spins", "energy_meV_per_magnetic_atom": 0}, {"order": "spins opposed in none of the Am–Pd pairs at 3.99 Å, none at 4.46 Å, all of the Pd–Pd pairs at 5.66 Å and all of the Am–Pd pairs at 6.69 Å", "energy_meV_per_magnetic_atom": 3.4}, {"order": "spins opposed in none of the Am–Pd pairs at 3.99 Å, none at 4.46 Å, all of the Pd–Pd pairs at 5.66 Å and none of the Am–Pd pairs at 6.69 Å", "energy_meV_per_magnetic_atom": 4.4}, {"order": "spins opposed in all of the Am–Pd pairs at 3.99 Å, none at 4.46 Å, all of the Pd–Pd pairs at 5.66 Å and none of the Am–Pd pairs at 6.69 Å", "energy_meV_per_magnetic_atom": 8.8}]}, "ground_state": {"method": "r²SCAN", "program": "dft", "energy_above_hull_meV_per_atom": 73}, "notes_on_the_results": {"notes": ["By their coarse meshes of k-points, the list's energies can be several meV off.", "One compound that might be among its lowest competing phases, AmI₃O₉ (space group P2_1/c, with 52 atoms in its primitive cell), went uncalculated, so the energy above the hull may be too low.", "This is the lowest state found from 13 collinear starts. The list's distances and energies, per Pd or Am atom, are from rougher runs with fewer k-points, on the structure relaxed from parallel spins. With the full k-points, and relaxed only where that promised a gain, the best other state lies 3.4 meV per Pd or Am atom higher. The list leaves out further states, from +6.3 up."]}}